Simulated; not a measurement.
{"formula": "RbY(SeO3)Cl2", "space_group": "P-1", "property": "phonon spectrum", "method": {"name": "harmonic phonons by finite displacements in r²SCAN", "program": "Our DFT code for the forces and phonopy 4.13 for the interpolation, with our own scripts for the force constants and sums", "known_error": "In our tests of r²SCAN, 11 of 136 crystals with a measured structure had an imaginary mode, and in 7 crystals whose lowest mode was at 20i to 73i cm⁻¹, VASP's lay within 9 cm⁻¹ of it."}, "notes": ["The force constants are from frozen waves at 8 distinct wavevectors, on a superlattice that is at least 13 Å across.", "The LO–TO splitting is from Born charges and ε∞ found by perturbation theory in our DFT code with r²SCAN.", "The zone's boundary is listed only where a wave doubles the cell.", "The dispersion's lines are in the reciprocal axes of the conventional cell, and run from Γ up to the wave that doubles the primitive cell. A point with * is interpolated, which is least sure for the lowest branches, and can make a real mode imaginary. At ζ = 0 the longitudinal modes have their shift for that direction.", "A negative frequency is an imaginary one.", "Wavevectors q are in the reciprocal axes of the conventional cell.", "The remaining notes are on the crystal's structure and ground state.", "The gap in r²SCAN is typically 20 to 30% too narrow, by our tests."], "caution": "Some of these results are doubtful; see the notes after them.", "values": {"has_imaginary_modes": null, "highest_frequency_cm-1": 862, "optical_frequencies_at_gamma_cm-1": [37, 38, 53, 55, 59, 61, 65, 73, 73, 83, 86, 96, 99, 105, 109, 119, 120, 129, 137, 138, 147, 186, 197, 199, 205, 224, 238, 246, 247, 252, 263, 267, 292, 324, 385, 442, 456, 493, 495, 670, 727, 778, 781, 852, 862], "frequencies_at_zone_boundary_cm-1": {"q = (0, 1/2, 0)": [-7, 17, 38, 47, 48, 55, 62, 63, 69, 74, 76, 82, 91, 94, 102, 105, 107, 112, 120, 123, 142, 145, 148, 154, 179, 182, 211, 212, 225, 229, 248, 250, 252, 254, 276, 277, 363, 366, 449, 450, 496, 498, 755, 755, 771, 775, 852, 854], "q = (1/2, 1/2, 0)": [13, 30, 47, 49, 55, 60, 69, 75, 76, 77, 83, 86, 87, 97, 106, 106, 115, 119, 127, 128, 132, 136, 157, 161, 177, 180, 218, 218, 234, 236, 248, 249, 251, 259, 278, 284, 355, 358, 446, 450, 505, 511, 711, 715, 802, 808, 855, 856], "q = (0, 0, 1/2)": [21, 24, 26, 41, 41, 46, 50, 63, 68, 69, 74, 79, 82, 85, 95, 96, 102, 110, 120, 120, 129, 137, 139, 146, 186, 197, 199, 205, 221, 239, 246, 250, 263, 267, 292, 295, 324, 385, 443, 465, 495, 495, 670, 727, 778, 781, 856, 862], "q = (0, 1/2, 1/2)": [22, 28, 40, 43, 52, 53, 64, 66, 71, 72, 80, 82, 86, 88, 98, 104, 110, 114, 119, 121, 142, 146, 148, 155, 179, 181, 210, 212, 220, 220, 248, 253, 264, 266, 277, 278, 362, 366, 451, 451, 496, 498, 750, 752, 770, 770, 853, 855], "q = (1/2, 1/2, 1/2)": [30, 35, 42, 44, 57, 59, 64, 67, 79, 79, 85, 87, 92, 97, 102, 104, 112, 118, 126, 129, 134, 138, 157, 161, 177, 179, 210, 214, 235, 237, 246, 250, 259, 265, 278, 284, 355, 358, 446, 450, 504, 509, 710, 715, 803, 805, 855, 857], "q = (1/2, 0, 0)": [31, 31, 44, 46, 53, 57, 59, 67, 72, 72, 74, 84, 86, 94, 96, 104, 108, 113, 114, 122, 129, 132, 155, 164, 171, 188, 221, 221, 226, 229, 248, 254, 257, 260, 283, 287, 341, 367, 447, 449, 501, 528, 673, 726, 758, 845, 854, 859], "q = (1/2, 0, 1/2)": [32, 33, 41, 46, 50, 54, 61, 68, 72, 75, 78, 84, 87, 95, 100, 103, 104, 113, 114, 122, 128, 135, 154, 164, 170, 188, 212, 215, 226, 231, 254, 255, 258, 277, 283, 287, 341, 367, 449, 449, 498, 526, 673, 726, 758, 842, 854, 861]}, "dispersion_cm-1": {"(ζ, 0, 0)": {"ζ = 0": [0, 0, 0, 37, 37, 53, 55, 59, 61, 65, 73, 74, 83, 86, 96, 102, 105, 109, 119, 129, 131, 137, 138, 147, 186, 197, 199, 205, 224, 238, 247, 252, 263, 267, 292, 297, 324, 385, 442, 456, 495, 529, 670, 727, 777, 822, 853, 862], "ζ = 1/4*": [22, 23, 41, 41, 53, 57, 58, 60, 70, 71, 73, 76, 84, 89, 96, 99, 105, 112, 117, 125, 132, 137, 144, 156, 164, 195, 210, 220, 223, 232, 248, 253, 260, 273, 284, 291, 330, 378, 445, 452, 499, 528, 671, 726, 766, 833, 855, 860], "ζ = 1/2": [31, 31, 44, 46, 53, 57, 59, 67, 72, 72, 74, 84, 86, 94, 96, 104, 108, 113, 114, 122, 129, 132, 155, 164, 171, 188, 221, 221, 226, 229, 248, 254, 257, 260, 283, 287, 341, 367, 447, 449, 501, 528, 673, 726, 758, 845, 854, 859]}, "(0, ζ, 0)": {"ζ = 0": [0, 0, 0, 37, 38, 53, 55, 61, 61, 65, 73, 74, 86, 93, 96, 102, 105, 109, 119, 120, 129, 137, 138, 147, 197, 199, 204, 208, 224, 238, 246, 247, 253, 263, 267, 301, 342, 385, 442, 456, 493, 495, 727, 742, 777, 782, 852, 862], "ζ = 1/4*": [12, 23, 25, 35, 49, 52, 62, 64, 70, 72, 74, 84, 86, 92, 97, 102, 104, 112, 119, 121, 132, 134, 143, 152, 189, 194, 208, 209, 224, 234, 248, 249, 251, 258, 267, 294, 348, 379, 444, 454, 494, 496, 738, 750, 775, 779, 851, 859], "ζ = 1/2": [-7, 17, 38, 47, 48, 55, 62, 63, 69, 74, 76, 82, 91, 94, 102, 105, 107, 112, 120, 123, 142, 145, 148, 154, 179, 182, 211, 212, 225, 229, 248, 250, 252, 254, 276, 277, 363, 366, 449, 450, 496, 498, 755, 755, 771, 775, 852, 854]}, "(0, 0, ζ)": {"ζ = 0": [0, 0, 0, 37, 37, 55, 55, 59, 61, 65, 73, 75, 86, 89, 96, 102, 105, 109, 119, 120, 129, 137, 138, 147, 186, 197, 199, 205, 224, 238, 246, 247, 263, 267, 292, 297, 324, 385, 442, 465, 495, 495, 670, 727, 777, 782, 856, 862], "ζ = 1/4*": [12, 15, 29, 33, 41, 48, 51, 62, 64, 69, 73, 77, 84, 88, 96, 99, 104, 110, 119, 120, 129, 137, 139, 147, 186, 197, 199, 205, 223, 239, 246, 249, 263, 267, 292, 296, 324, 385, 442, 465, 495, 495, 670, 727, 778, 781, 856, 862], "ζ = 1/2": [21, 24, 26, 41, 41, 46, 50, 63, 68, 69, 74, 79, 82, 85, 95, 96, 102, 110, 120, 120, 129, 137, 139, 146, 186, 197, 199, 205, 221, 239, 246, 250, 263, 267, 292, 295, 324, 385, 443, 465, 495, 495, 670, 727, 778, 781, 856, 862]}}, "density_of_states": {"bin_width_cm-1": 50, "percent_of_modes": [9, 23, 16, 6, 10, 11, 1, 3, 3, 3, 2, 0, 0, 1, 3, 3, 1, 4], "percent_imaginary": "<0.1"}, "mean_frequency_cm-1": null, "zero_point_energy_meV_per_atom": null, "vibrational_entropy_J_per_K_mol_atoms": null, "isochoric_heat_capacity_J_per_K_mol_atoms": null}, "structure": {"cell": {"a": 6.585, "b": 6.991, "c": 8.833, "alpha": 80.98, "beta": 74.71, "gamma": 88.88}, "sites": [["Rb", "2i", 0.2349, 0.2188, 0.3847], ["Y", "2i", 0.1399, 0.7529, 0.9804], ["Se", "2i", 0.3689, 0.2601, 0.9117], ["Cl", "2i", 0.1048, 0.6875, 0.2889], ["Cl", "2i", 0.2438, 0.8293, 0.6654], ["O", "2i", 0.1829, 0.0765, 0.985], ["O", "2i", 0.1858, 0.4301, 0.9708], ["O", "2i", 0.4969, 0.7592, 0.9499]], "relaxed_in": "r²SCAN", "starting_structure": "a calculated one from the Materials Cloud three-dimensional crystals database, as copied in the data set Massive Atomic Diversity"}, "ground_state": {"method": "r²SCAN", "program": "our DFT code", "energy_above_hull_meV_per_atom": 0, "magnetic_order": "none"}, "notes_on_the_results": {"notes": ["It isn't settled whether any mode is imaginary. The lowest calculated mode is 7i cm⁻¹ at q = (0, 1/2, 0). That mode's stiffness is within the calculation's noise of zero. It has 51% of its kinetic energy on Rb and 23% on Cl. Rb moves furthest.", "The optical frequencies at Γ are without the shift of the longitudinal modes, which takes none above the highest.", "The sums over the modes don't count as values, since they need every mode to be real, which is in doubt. With every imaginary mode taken as a real one of the same size, the sums over the zone give a mean frequency of 256 cm⁻¹, a zero-point energy of 47.6 meV per atom, and at 298 K an entropy of 32.3 and a heat capacity of 21.1 J/(K·mol of atoms). The lowest gap in the spectrum runs from 307 to 324 cm⁻¹."]}, "run_times": {"this_property": ["Our DFT code, r²SCAN single point, 49 runs (16 atoms, 32 k-points): 21 to 28 s each on 4 vCPUs (AMD EPYC), summing to 20 min.", "Our DFT code, r²SCAN single point, 168 runs (32 atoms, 16 k-points): 10 to 20 s each on 16 vCPUs (AMD EPYC), summing to 42 min.", "Our DFT code, r²SCAN DFPT permittivity and Born charges with their ground state (16 atoms, 30 k-points, further k-points of its own for the field's response): 10 s on 16 vCPUs (AMD EPYC).", "phonopy, phonon spectrum and thermal properties from given force constants (16 atoms): 4 s on 4 vCPUs (AMD EPYC).", "phonopy, phonon density of states from given force constants (16 atoms): 2 s on 4 vCPUs (AMD EPYC).", "phonopy, phonon dispersion from given force constants (16 atoms): 1 s on 4 vCPUs (AMD EPYC).", "Together these used 13 vCPU-hours."]}}